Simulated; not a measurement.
{"formula": "BaGa2GeO6", "space_group": "C2/c", "property": "lattice thermal conductivity", "of": {"temperature_K": 300}, "method": {"name": "harmonic phonons by finite displacements in r²SCAN", "program": "Our DFT code for the forces and phonopy 4.13 for the interpolation, with our own scripts for the force constants and sums", "known_error": "In our tests of r²SCAN, 11 of 136 crystals with a measured structure had an imaginary mode, and in 7 crystals whose lowest mode was at 20i to 73i cm⁻¹, VASP's lay within 9 cm⁻¹ of it."}, "notes": ["The remaining notes are on the crystal's structure and ground state.", "The gap in r²SCAN is typically 20 to 30% too narrow, by our tests."], "caution": "Some of these results are doubtful; see the notes after them.", "structure": {"cell": {"a": 11.437, "b": 9.546, "c": 6.595, "beta": 122.06}, "sites": [["Ba", "4e", 0, 0.1972, 0.25], ["Ga", "8f", 0.2046, 0.4414, 0.1339], ["Ge", "4e", 0, 0.8153, 0.25], ["O", "8f", 0.104, 0.0813, 0.6888], ["O", "8f", 0.1092, 0.2759, 0.0106], ["O", "8f", 0.1722, 0.445, 0.3846]], "relaxed_in": "r²SCAN", "starting_structure": "a calculated one from the Alexandria database"}, "values": {"conductivity_W_per_m_K": null}, "ground_state": {"method": "r²SCAN", "program": "our DFT code", "energy_above_hull_meV_per_atom": 102, "magnetic_order": "none"}, "notes_on_the_results": {"notes": ["No conductivity was calculated, since the Boltzmann equation needs every phonon to be real.", "There are imaginary modes at 2 of the 6 wavevectors that were calculated. The lowest calculated mode is 29i cm⁻¹ at Γ. It has 63% of its kinetic energy on Ba and 25% on O. So the crystal would distort at 0 K, unless zero-point motion prevents it. Heat can make such a structure stable, which harmonic phonons can't show."]}, "run_times": {"this_property": ["Our DFT code, r²SCAN single point (20 atoms, 4×4×4 k-mesh): 24 s on 4 vCPUs (Intel Xeon).", "Our DFT code, r²SCAN single point, 141 runs: from 8 s (20 atoms, 4×4×4 k-mesh) to 50 s (40 atoms, 32 k-points) on 16 vCPUs, summing to 45 min.", "Our DFT code, r²SCAN DFPT permittivity and Born charges with their ground state (20 atoms, 32 k-points, further k-points of its own for the field's response): 21 s on 16 vCPUs (AMD EPYC).", "phonopy, phonon spectrum and thermal properties from given force constants (20 atoms): 7 s on 4 vCPUs (AMD EPYC).", "phonopy, phonon density of states from given force constants (20 atoms): 4 s on 4 vCPUs (AMD EPYC).", "Together these used 12 vCPU-hours."]}}